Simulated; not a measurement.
{"material": "amorphous Ta₄₇W₂₀Ti₁₁Te₂₂ oxide", "family": "optical oxide films and glasses", "design": {"base": "Ta", "second": "Te", "second_percent": 22, "third": "Ti", "third_percent": 11, "fourth": "W", "fourth_percent": 20}, "nominal_atomic_percent": {"O": 70.89, "Ta": 13.68, "Te": 6.4, "Ti": 3.2, "W": 5.82}, "method": "One cell of this glass, which learned potentials quenched from the melt and DFT then relaxed. One cell's values scatter about the glass's. Springs kept the hot anions from pairing. So fast a quench leaves more disorder than a real glass has, and the composition may really crystallise or unmix. VASP then calculated the cells in r²SCAN+rVV10 at one k-point, without spin. A cell counts as relaxed if no force is over 0.15 eV/Å. A learned potential proposes how the ions follow a strain or a field, and directions in which it slides are pinned. That can leave one cell's modulus a fifth too high. The moduli are Voigt's averages, an upper bound. Neighbours are counted within 1.32 times the cation's usual distance to its three nearest anions, and their means are over the cations. The mean bond length averages each kind of bond's median. The formation energy is from the elements' crystals and molecules, whose runs had their own cutoff and k-meshes, with no correction. The electrons' responses are plain r²SCAN's. The spectrum is of independent electrons on a finer mesh, with the empty bands raised by HSE06's shift. Tauc's line is fitted where α is 30,000 to 200,000 per cm, and no gap is given where it ends well below the cells' lowest transitions. The index is at 633 nm, from ε∞ in a finite field, with that spectrum's dispersion.", "check_against_measurements": {"summary": "Against measurements on dense films and bulk glasses of oxides and oxynitrides, this method's mean error, and its root-mean-square error in a change, were: density 1% low and 5% (45 cases); Young's modulus 18% low and 21% (29 cases); index 1% high and 3% (34 cases); dielectric constant κ 3% low and 37% (76 cases); Tauc gap 13% low and 23% (31 cases, and 1 with no value). Over amorphous materials of all sorts, they were 1% high and 2% for 50 bond lengths, and 1% high and 13% for 53 coordination numbers. No formation energy or thermal conductivity was compared.", "properties": {"density": {"bar": "met", "least_change_taken_as_resolved": "12%"}, "Young's modulus": {"bar": "missed, with an error in a change of 21% (23% among films), against a bar of 11% and 64% for predicting no change", "least_change_taken_as_resolved": "26%"}, "refractive index": {"bar": "missed, with an error in a change of 4.1% among films, against a bar of 3.5% and 19% for predicting no change", "least_change_taken_as_resolved": "7%"}, "dielectric constant κ": {"bar": "missed, with an error in a change of 37% (45% among films), against a bar of 15% and 90% for predicting no change", "least_change_taken_as_resolved": "57%"}, "Tauc gap": {"bar": "missed, with an error in a change of 23%, against a bar of 9% and 39% for predicting no change", "least_change_taken_as_resolved": "26%"}, "mean bond length": {"bar": "missed, with an error in a change of 2.7% among films, against a bar of 2% and 22% for predicting no change", "least_change_taken_as_resolved": "4%"}, "mean coordination number": {"bar": "missed, with an error in a change of 13% (15% among films), against a bar of 10% and 69% for predicting no change", "least_change_taken_as_resolved": "17%"}}}, "atoms_in_the_cell": {"O": 73, "Ta": 14, "Te": 7, "Ti": 3, "W": 6}, "density_g_per_cm3": 6.292, "youngs_modulus_gpa": 62.238, "mean_coordination": 5.167, "mean_bond_length_angstrom": 1.929, "formation_energy_ev_per_atom": -2.469, "static_dielectric_constant": 21.763, "refractive_index": 2.087, "tauc_gap_ev": 3.987, "bulk_modulus_gpa": 41.531, "shear_modulus_gpa": 24.89, "electronic_dielectric_constant": 4.129, "hse06_gap_between_levels_at_gamma_ev": 3.655, "failures": [], "structure_from_the_learned_potential": {"cubic_cell_side_angstrom": 11.604, "positions_angstrom": {"O": [[8.737, 4.64, 4.879], [2.294, 8.373, 3.513], [8.021, 0.45, 0.558], [7.283, 6.367, 6.287], [3.961, 0.652, 2.212], [8.802, 3.146, 0.127], [9.911, 7.907, 8.103], [1.682, 4.467, 0.143], [2.106, 9.173, 10.784], [0.727, 6.466, 7.512], [9.751, 5.469, 7.224], [11.245, 10.205, 9.11], [7.878, 3.743, 2.59], [10.942, 5.174, 10.394], [3.055, 4.249, 5.336], [6.394, 10.087, 1.452], [10.739, 10.089, 4.199], [2.032, 2.248, 3.61], [6.846, 5.154, 0.592], [0.562, 3.648, 6.043], [9.782, 2.507, 5.574], [2.329, 11.001, 8.367], [11.097, 5.966, 5.161], [1.824, 6.261, 9.793], [5.019, 9.063, 10.52], [11.194, 3.996, 3.646], [8.268, 5.131, 9.804], [1.931, 6.935, 0.959], [2.67, 9.913, 5.76], [1.691, 11.128, 3.521], [7.042, 2.373, 5.154], [4.418, 8.013, 1.675], [6.52, 5.724, 3.519], [0.018, 11.396, 6.761], [7.814, 3.774, 7.414], [7.731, 10.508, 5.338], [5.086, 3.064, 6.691], [0.478, 1.416, 8.942], [8.666, 1.471, 2.905], [1.919, 8.632, 8.274], [4.229, 3.962, 10.692], [3.919, 7.526, 8.903], [2.403, 1.965, 11.367], [6.165, 2.486, 1.308], [7.543, 8.224, 3.777], [9.262, 6.241, 3.032], [3.689, 11.309, 10.31], [8.797, 10.122, 2.495], [5.793, 5.095, 8.425], [11.476, 7.777, 3.174], [4.434, 9.916, 3.578], [5.462, 8.831, 5.688], [9.942, 10.114, 0.012], [0.947, 11.471, 10.951], [11.244, 5.691, 1.251], [9.393, 7.895, 5.395], [5.068, 9.81, 8.083], [7.548, 10.022, 10.54], [5.049, 3.559, 3.639], [8.228, 8.104, 0.702], [4.168, 6.736, 4.083], [5.943, 2.411, 8.943], [7.458, 10.128, 7.863], [4.247, 5.24, 1.646], [3.061, 7.291, 6.352], [3.279, 4.966, 7.937], [0.494, 9.78, 1.424], [1.69, 5.469, 3.298], [5.457, 0.197, 6.266], [3.145, 2.249, 8.782], [7.123, 7.425, 8.911], [0.215, 8.631, 6.222], [11.512, 7.784, 10.971]], "Ta": [[0.19, 9.768, 11.097], [1.404, 3.841, 4.395], [1.334, 9.949, 7.022], [4.472, 3.584, 8.859], [2.258, 0.868, 9.854], [3.376, 9.522, 9.507], [11.106, 5.937, 3.085], [0.662, 9.504, 3.214], [7.504, 5.624, 8.073], [6.496, 9.102, 9.34], [7.947, 6.473, 4.457], [3.182, 6.667, 2.251], [3.707, 8.361, 4.885], [8.896, 9.463, 4.295]], "Te": [[8.67, 5.133, 0.012], [6.835, 2.186, 7.131], [3.191, 0.642, 3.868], [10.734, 0.286, 8.365], [4.893, 4.529, 5.227], [4.536, 9.943, 1.642], [3.163, 3.471, 0.632]], "Ti": [[6.197, 4.419, 2.203], [8.537, 2.816, 4.301], [10.366, 4.278, 5.872]], "W": [[0.592, 6.076, 11.196], [6.213, 10.267, 6.517], [10.757, 7.156, 6.817], [7.897, 2.028, 1.333], [2.58, 6.624, 8.104], [8.24, 9.816, 0.728]]}}, "structure_relaxed_by_dft": {"cubic_cell_side_angstrom": 11.552, "positions_angstrom": {"O": [[8.706, 4.604, 4.877], [2.296, 8.325, 3.463], [7.971, 0.475, 0.557], [7.241, 6.342, 6.273], [3.889, 0.664, 2.173], [8.781, 3.19, 0.197], [9.907, 7.909, 8.071], [1.709, 4.473, 0.196], [2.109, 9.144, 10.76], [0.747, 6.438, 7.48], [9.682, 5.476, 7.23], [11.267, 10.141, 8.963], [7.806, 3.706, 2.623], [10.941, 5.108, 10.312], [3.026, 4.226, 5.34], [6.371, 10.018, 1.443], [10.689, 10.075, 4.198], [2.0, 2.2, 3.636], [6.81, 5.168, 0.633], [0.531, 3.603, 6.058], [9.697, 2.458, 5.631], [2.349, 10.967, 8.298], [11.049, 5.891, 5.163], [1.87, 6.236, 9.765], [4.999, 9.041, 10.508], [11.127, 3.929, 3.623], [8.231, 5.104, 9.811], [1.898, 6.944, 0.957], [2.685, 9.843, 5.731], [1.696, 11.06, 3.504], [6.991, 2.355, 5.136], [4.427, 7.945, 1.677], [6.462, 5.687, 3.542], [0.016, 11.358, 6.674], [7.803, 3.757, 7.397], [7.689, 10.484, 5.272], [5.081, 3.06, 6.692], [0.471, 1.413, 8.822], [8.62, 1.434, 2.911], [1.921, 8.593, 8.241], [4.209, 3.922, 10.683], [3.951, 7.504, 8.861], [2.313, 2.001, 11.286], [6.1, 2.51, 1.296], [7.523, 8.175, 3.717], [9.203, 6.175, 2.998], [3.666, 11.289, 10.268], [8.814, 10.042, 2.411], [5.787, 5.081, 8.429], [11.4, 7.728, 3.207], [4.443, 9.862, 3.544], [5.474, 8.764, 5.664], [9.877, 10.091, 11.454], [0.911, 11.43, 10.865], [11.185, 5.678, 1.231], [9.355, 7.864, 5.368], [5.047, 9.773, 8.051], [7.469, 10.115, 10.461], [4.995, 3.543, 3.668], [8.161, 8.062, 0.555], [4.132, 6.67, 4.079], [5.943, 2.394, 8.936], [7.438, 10.119, 7.824], [4.218, 5.187, 1.657], [3.084, 7.253, 6.327], [3.29, 4.93, 7.895], [0.448, 9.707, 1.398], [1.671, 5.433, 3.278], [5.392, 0.19, 6.202], [3.13, 2.25, 8.724], [7.142, 7.41, 8.889], [0.244, 8.58, 6.132], [11.448, 7.74, 10.865]], "Ta": [[0.182, 9.714, 11.019], [1.377, 3.798, 4.41], [1.323, 9.908, 6.991], [4.471, 3.575, 8.844], [2.225, 0.885, 9.778], [3.369, 9.498, 9.471], [11.05, 5.873, 3.074], [0.646, 9.451, 3.194], [7.502, 5.616, 8.067], [6.468, 9.081, 9.3], [7.916, 6.437, 4.455], [3.139, 6.622, 2.25], [3.716, 8.341, 4.843], [8.863, 9.43, 4.235]], "Te": [[8.614, 5.166, 0.065], [6.817, 2.18, 7.133], [3.19, 0.628, 3.849], [10.68, 0.27, 8.273], [4.85, 4.536, 5.239], [4.517, 9.855, 1.605], [3.144, 3.413, 0.661]], "Ti": [[6.119, 4.4, 2.227], [8.49, 2.762, 4.297], [10.282, 4.219, 5.915]], "W": [[0.61, 6.043, 11.132], [6.2, 10.231, 6.465], [10.725, 7.13, 6.774], [7.841, 2.044, 1.348], [2.609, 6.603, 8.06], [8.191, 9.78, 0.663]]}}, "run_times": ["melt and quench on the learned potential PET-MAD-S 1.6 (with VASP's single points, to correct its pressure), 6 runs (100 to 103 atoms): 7,285 to 11,240 s each on 4 vCPUs (AMD EPYC).", "r²SCAN+rVV10 relaxation in VASP, 6 runs (100 to 103 atoms): 661 to 3,902 s each on 16 vCPUs (AMD EPYC, Intel Xeon).", "r²SCAN response to a field in VASP, 4 runs (100 to 103 atoms): 2,985 to 5,094 s each on 16 vCPUs (AMD EPYC).", "r²SCAN response to a field in VASP (again, by damped steps, as the Born charges had missed their sum rule) (100 atoms): 3,833 s on 16 vCPUs (AMD EPYC).", "r²SCAN+rVV10 force constants in VASP, 4 runs (100 to 103 atoms): 685 to 2,546 s each on 16 vCPUs (AMD EPYC).", "r²SCAN+rVV10 elastic constants in VASP, 6 runs (100 to 103 atoms): 1,175 to 1,677 s each on 16 vCPUs (AMD EPYC, Intel Xeon).", "HSE06 levels in VASP, 4 runs (100 to 103 atoms): 256 to 308 s each on 16 vCPUs (AMD EPYC, Intel Xeon).", "r²SCAN optical spectrum in VASP, 4 runs (100 to 103 atoms): 592 to 1,199 s each on 16 vCPUs (AMD EPYC, Intel Xeon)."]}